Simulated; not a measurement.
{"title": "The binding of Al–Ru pairs in Cu", "host": {"structure": "face-centred cubic", "space_group": "Fm-3m (225)", "sites_in_the_supercell": 108, "its_shortest_side_Å": 10.7}, "method": "Plane-wave PAW DFT in VASP 6.6.1, at 0 K and with no zero-point energy, in one periodic supercell of the ideal crystal. The learned potential PET-MAD proposed starts, and r²SCAN relaxed them. PBEsol and RPBE are single points on those structures, scaled to each one's own volume, and might themselves prefer others. All three share r²SCAN's corrections for a denser k-mesh and for elastic images. Relaxations were at a fixed lattice, at 420 eV on a 2×2×2 shifted mesh. The pairs' began shaken, and any symmetry that they nearly ended with was then made exact. The guests' values are from final single points at 500 eV, on a 4×4×4 shifted mesh, with Gaussian smearing of 0.2 eV extrapolated to none. The denser mesh is 6×6×6 shifted, with r²SCAN's density held, so VASP warns of its stress and forces, which aren't used. The potential relaxed 16 placings of the pair, and r²SCAN 3 of those: the nearest few, and the potential's lowest. So a lower form, or a bound one further apart, can have been missed. Alone, Ru was relaxed with spin. No lone moment over 0.15 μB lasted, and the pairs ran without spin. A run with spin began with a few cycles of PBEsol+U, which aren't meant to converge, so that its moments started full. No value has a U.", "definitions": "A binding energy is the total energy of the two lone guests' cells, less that of the pair's cell and the perfect one, so it's positive where they attract. It's corrected for each cell's elastic energy with its periodic images, by point dipoles in an anisotropic continuum, from r²SCAN's stresses and stiffness in all three methods. Each guest is on the site that r²SCAN found lowest for it alone, of those listed as tried, and may shift in a pair. Only the lowest place of each sort is given, and another, such as a second kind of void, can lie within 0.03 eV. The host lacks only the atoms that the guests replace. No further vacancy, antisite or third guest takes part, and nothing precipitates, though any of those may lie far lower. Spins are collinear, with no spin–orbit coupling. A relaxation volume is that by which the free crystal would swell, and a moment is that in the atom's own sphere. A guest's neighbours are the host's atoms up to 0.35 Å beyond its nearest. A lone guest's offset of under 0.1 Å from its site may only be left from a shaken start.", "lab_check": "Pairs of two substitutional guests narrowly missed one of our marks against measurements. For five first-neighbour pairs of In in Cu and Ag, measured by perturbed angular correlation (tabulated by Baumvol et al., Phys. Rev. B 22, 5115), r²SCAN's mean error is 0.032 eV, or 29% of their mean binding, where the mark was 30%. But its mean error in their differences is 78% of the mean difference, where the mark was 70%. The sign is right in those five, and in five of six others of In in Ag (measured by Sternik and Królas). The sixth, In–Mn, attracts in the lab, while r²SCAN finds next to no binding. No other host, and no non-metal guest, was checked.", "known_errors": "The cell's size is probably the largest error. Going from 108 to 256 atoms moved r²SCAN's binding energy of the closest pair by 0.004 eV (2%) for Al–Al in Cu and 0.005 (10%) for Cu–Cu in Al, but by 0.08 (48%) for Ti–O in Al, whose greatest fell by 0.06 (60%). So one of under about 0.1 eV may be the cell's, even where the methods agree. Relaxing at the coarser settings can leave 0.02 eV, which is 20% of a weak binding of 0.1 eV. In five cases, denser meshes moved r²SCAN's by up to 0.024 eV (at most 14% of a case's largest), and the other two methods', with the shared correction, by up to 0.04 (at most 42%). In two, a higher cutoff with harder datasets moved them by up to 0.008 eV (5%). Those tests moved a lone guest's relaxation volume by up to 1.3 Å³ (20%). A harder search with the same potential, from another seed, found no lower pair in 6 of 6 cases. All these tests were in Al or Cu, but for one of the self-consistent mesh in Mo. Halving the smearing moves a binding energy by 0.005 eV on average (5% of a weak one), and by up to 0.025. No second code has repeated these values.", "host's_volume_per_atom_Å³": {"r²SCAN": 11.39, "PBEsol": 11.31, "RPBE": 12.41}, "lone_guests_in_r²SCAN": {"Al": {"site": "in place of Cu", "neighbours_Å": "12 Cu at 2.54", "off_its_site_Å": 0.0, "Bader_charge": 1.76, "relaxation_volume_Å³": 2.5, "principal_elastic_dipoles_eV": [2.5, 2.5, 2.5]}, "Ru": {"site": "in place of Cu", "neighbours_Å": "12 Cu at 2.56", "off_its_site_Å": 0.0, "Bader_charge": -0.26, "moment_μB": 0.0, "relaxation_volume_Å³": 3.2, "principal_elastic_dipoles_eV": [3.3, 3.3, 3.3]}}, "pairs": [{"distance_Å": 2.52, "binding_energy_eV": {"r²SCAN": 0.263, "PBEsol": 0.246, "RPBE": 0.291}, "of_which_the_corrections_eV": {"for_images": 0.004, "to_the_densest_mesh": 0.017}, "r²SCAN": {"their_sites'_distance_Å": 2.53, "shared_neighbours": 4, "change_in_relaxation_volume_Å³": 0.2, "host's_largest_move_Å": 0.06, "Al": {"neighbours_Å": "3 Cu at 2.54, 4 Cu at 2.55, 4 Cu at 2.57", "off_its_site_Å": 0.01, "Bader_charge": 1.81}, "Ru": {"neighbours_Å": "7 Cu at 2.56, 4 Cu at 2.58", "off_its_site_Å": 0.0, "Bader_charge": -0.59}}}, {"distance_Å": 3.55, "binding_energy_eV": {"r²SCAN": 0.027, "PBEsol": 0.026, "RPBE": 0.049}, "of_which_the_corrections_eV": {"for_images": 0.003, "to_the_densest_mesh": 0.01}, "r²SCAN": {"their_sites'_distance_Å": 3.57, "shared_neighbours": 4, "change_in_relaxation_volume_Å³": 0.2, "host's_largest_move_Å": 0.04, "Al": {"neighbours_Å": "4 Cu at 2.53, 8 Cu at 2.55", "off_its_site_Å": 0.02, "Bader_charge": 1.76}, "Ru": {"neighbours_Å": "12 Cu at 2.56", "off_its_site_Å": 0.01, "Bader_charge": -0.25}}}, {"distance_Å": 4.41, "binding_energy_eV": {"r²SCAN": 0.055, "PBEsol": 0.057, "RPBE": 0.072}, "of_which_the_corrections_eV": {"for_images": 0.003, "to_the_densest_mesh": 0.004}, "r²SCAN": {"their_sites'_distance_Å": 4.37, "shared_neighbours": 2, "change_in_relaxation_volume_Å³": 0.0, "host's_largest_move_Å": 0.03, "Al": {"neighbours_Å": "3 Cu at 2.53, 6 Cu at 2.54, 3 Cu at 2.55", "off_its_site_Å": 0.02, "Bader_charge": 1.76}, "Ru": {"neighbours_Å": "5 Cu at 2.55, 6 Cu at 2.56, 1 Cu at 2.57", "off_its_site_Å": 0.01, "Bader_charge": -0.26}}}], "greatest_binding_energy_of_these_eV": {"r²SCAN": 0.263, "PBEsol": 0.246, "RPBE": 0.291}, "the_methods'_agreement": {"the_closest_form": "attracts in r²SCAN, PBEsol and RPBE", "each_method's_lowest_form": "attracts in r²SCAN, PBEsol and RPBE", "methods_that_prefer_another_form_than_r²SCAN's_by_over_0.02_eV": "none"}, "pairing_constant": {"about": "The number of pairs over the product of the lone guests' numbers, all three counted per host atom, in a dilute solution at equilibrium. It's summed over the listed forms that bind, each by its number of orientations, and has no vibrational or magnetic entropy, so it's good only to an order of magnitude at best. It's less sure where a lone guest rattles on its site, as F does in Cu, whose 24 orientations could as well count as one. The guests may not move fast enough to reach it.", "log10_at_100_°C": {"r²SCAN": 4.6, "PBEsol": 4.4, "RPBE": 5.0}, "log10_at_400_°C": {"r²SCAN": 3.1, "PBEsol": 3.0, "RPBE": 3.3}}, "atoms_near_r²SCAN's_lowest_pair_Å": "Al 0.00 0.00 0.00; Ru 1.78 -1.78 0.00; Cu -1.80 1.80 0.00; Cu 1.79 1.80 0.00; Cu -1.80 -1.79 0.00; Cu -1.81 0.01 1.80; Cu -0.01 1.81 1.80; Cu -1.81 0.01 -1.80; Cu -0.01 1.81 -1.80; Cu 3.59 0.02 0.00; Cu -0.02 -3.59 0.00; Cu 1.78 -3.59 1.81; Cu 1.78 -3.59 -1.81; Cu 3.59 -1.78 1.81; Cu 3.59 -1.78 -1.81; Cu 3.59 -3.59 0.00; Cu 1.80 0.03 1.83; Cu 1.80 0.03 -1.83; Cu -0.03 -1.80 1.83; Cu -0.03 -1.80 -1.83", "run_times": ["a reference's energy against its size, by r²SCAN in VASP (1 atoms): 138 s on 32 vCPUs (AMD EPYC).", "a reference's energy against its size, by PBEsol in VASP (1 atoms): 50 s on 32 vCPUs (AMD EPYC).", "a reference's energy against its size, by RPBE in VASP (1 atoms): 55 s on 32 vCPUs (AMD EPYC).", "a relaxation by r²SCAN at the quick settings, in VASP, 6 runs (108 atoms): 539 to 3,537 s each on 32 vCPUs (AMD EPYC, Intel Xeon).", "the strained host, for its stiffness, by r²SCAN in VASP, 6 runs (1 atoms): 391 to 592 s each on 32 vCPUs (AMD EPYC).", "tests of the perfect cell for a distortion and a moment, by r²SCAN in VASP (108 atoms): 4,659 s on 32 vCPUs (AMD EPYC).", "a single point by r²SCAN at the final settings, and on a denser mesh with its density held, in VASP, 6 runs (108 atoms): 1,331 to 12,498 s each on 32 vCPUs (AMD EPYC).", "a search with the learned potential PET-MAD, 3 runs: 29 to 58 s each on 8 vCPUs (AMD EPYC, Intel Xeon).", "a single point by PBEsol at the final settings, in VASP, 6 runs (108 atoms): 366 to 1,979 s each on 32 vCPUs (AMD EPYC, Intel Xeon).", "a single point by RPBE at the final settings, in VASP, 6 runs (108 atoms): 449 to 3,393 s each on 32 vCPUs (AMD EPYC)."]}